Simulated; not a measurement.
{"formula": "YPS", "space_group": "P4/nmm", "property": "electric field gradients and quadrupole couplings", "method": {"name": "r²SCAN", "program": "dft", "known_error": "These runs use's own PAW data, which differ from the ground state's."}, "notes": ["The gradients are for atoms at rest. Vzz is the tensor's principal value of largest size. A coupling is the size of eQVzz/h, for the isotope's tabulated quadrupole moment Q (Stone, IAEA, INDC(NDS)-0833, 2021)."], "caution": "Some of these results are doubtful; see the notes after them.", "values": {"sites": {"Y": {"Vzz_1e21_V_per_m2": 3.93, "asymmetry": 0.0}, "P": {"Vzz_1e21_V_per_m2": -15.3, "asymmetry": 0.0}, "S": {"Vzz_1e21_V_per_m2": -1.85, "asymmetry": 0.0, "Vzz_axis": "along c (towards a neighbouring Y)", "isotope": "33S", "quadrupole_coupling_size_MHz": 3.1, "highest_NQR_line_MHz": 1.55}}}, "structure": {"origin_choice": 2, "cell": {"a": 3.702, "c": 8.498}, "sites": [["Y", "2c", 0.25, 0.25, 0.2808], ["P", "2a", 0.75, 0.25, 0], ["S", "2c", 0.25, 0.25, 0.6259]], "relaxed_in": "r²SCAN", "starting_structure": "a calculated one from the Alexandria database"}, "ground_state": {"method": "r²SCAN", "program": "dft", "energy_above_hull_meV_per_atom": 62, "magnetic_order": "none"}, "notes_on_the_results": {"notes": ["By Löwdin's projections in the DFT code, S's p orbital along the axis of Vzz holds 1.63 electrons, and the two across it 1.57 each on average. These counts move charge from anions to cations, so they compare only between sites with like neighbours, and to about 0.03 electron. In our tests an imbalance of under 0.2 electron followed the gradient poorly.", "At Y and P, a coarser mesh of k-points may change the gradient by up to a quarter, or by 0.04 × 10²¹ V/m² where it is small.", "The remaining notes are on the crystal's structure and ground state.", "The crystal lies 62 meV per atom above another structure of this formula, one from the Materials Project in space group Pnma."]}, "run_times": {"this_property": ["r²SCAN single point with electric field gradients (6 atoms, 3,388 k-points): 28 s on 4 vCPUs (Intel Xeon).", "r²SCAN single point with electric field gradients on a coarser k-mesh as a check (6 atoms, 1,620 k-points): 19 s on 4 vCPUs (Intel Xeon).", "r²SCAN single point (6 atoms, 726 k-points): 13 s on 4 vCPUs (Intel Xeon).", "Together these used 4.0 vCPU-minutes."]}}